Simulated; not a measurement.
{"subject": "A step of wet etching: the Si–Si bond of Si(SiH₃)(OH)₂–SiH₃, attacked in water by H₃O⁺ (hydrolysis), with 3 further water molecules", "context": "The cluster is a free molecule that stands for one site of silicon, with no lattice to hold it. The etchant is met in acid baths. Clusters and etchants are crossed systematically, so this needn't be a workable etch, and one step's rate isn't a film's etch rate.", "cluster_smiles": "O[Si:1](O)([SiH3])[SiH3:2]", "etchant_smiles": "[OH3+:3]", "numbered_atoms": "1 is the centre, 2 leaves it, and 3 or an atom like it attacks. Protons on N, O, S and halogens are free to move, so the names are of the starting forms.", "total_charge": 1, "method": {"search": "A learned potential (OrbMol-v2), with a correction for the solvent that we fitted to DFT, searched at random for the complexes, intermediates and saddles, with protons passing directly or by way of the other molecules. It kept only paths on which the named etchant breaks the named bond, though a water may bind the centre too, and which leave the cluster's other bonds whole. So an attack by another of the molecules, on another bond or on a capping group may be faster. Most of that search ran on a quicker network that we taught to copy the potential, which then refined the lowest. All structures are closed shells, so no path by way of radicals, or of the solid's own electrons and holes, was searched.", "structures_and_vibrations": "B3LYP-D4 in PySCF, in a C-PCM continuum of water with SMD's radii (but at least 2 Å for metals), then converged the lowest candidates, followed each saddle downhill to both its ends by relaxations in short steps, and gave the vibrations, by differences of its forces. Its basis is def2-SVP on H to F, and def2-TZVP on heavier atoms without the main groups' f functions, with diffuse functions on N, chalcogens and halogens. Every structure, vibration and energy here is from DFT or beyond. ", "energies": "Final energies are single points by PySCF, in the def2-TZVPD basis with density fitting, in SMD's continuum of water at 25 °C, with SMD18's radii for Br and I and at least 2 Å for each metal. Elements past Kr have def2's scalar-relativistic core potentials, and there is no other relativity, no spin–orbit coupling and no counterpoise correction. The second continuum is C-PCM, with 1.2 times the van der Waals radii (1.32 Å for H, and at least 2.4 Å for metals) and no surface tensions. The values in a vacuum are on the same structures. There most ions with two or more negative charges don't bind their last electrons, which only the basis holds in. CCSD(T) is a composite estimate of its basis limit in a vacuum, with ωB97M-V's solvation energy added: Hartree–Fock in quadruple zeta, MP2's correlation extrapolated from triple and quadruple zeta (both by PySCF), and Psi4's DLPNO-CCSD(T) less its local MP2 in triple zeta, with its normal cut-offs, but for a tight one on pairs and looser ones on triples. The bases are jun-cc-pV(n+d)Z for H, B to F and Al to Cl, cc-pwCVnZ for the d block, and aug-cc-pwCVnZ less its highest diffuse shell for the heavier p block, with core potentials from Cu on. The d block's outer cores and the heavier p block's d shells are correlated, and other cores are frozen. On 14 small reactions of ours, the local approximation was 0.014 eV (0.6% of their mean size) from canonical CCSD(T) on average, and at most 0.04 eV (3%), and bound every complex a little too weakly.", "charges_and_bond_orders": "Charges, Wiberg's bond orders (both in intrinsic atomic orbitals) and frontier levels are ωB97M-V's in SMD. Atoms are numbered by their lines in that point's own structure, and angles are in degrees.", "free_energies": "A free energy adds to each method's energy the zero-point and thermal terms of a rigid rotor and harmonic oscillator, with Grimme's free-rotor entropy for soft modes, at 1 mol/L. Each state is the lowest arrangement that was found for it, with no symmetry number or entropy of conformers, so values are for one bond. Changes of conformer and of hydrogen bonds, the moves of protons away from an intermediate's centre or within the reactants' and products' complexes, and a metal's uptake of water are all taken to be fast.", "barriers_and_rates": "The barrier is the largest rise in free energy along the path, from the separate reactants, their complex, or any intermediate that is reached before that rise's top. B3LYP-D4, with estimated thermal terms, judges which minima off the path are so reached. But where such a minimum seemed deep enough to raise the barrier, and its way in lay within about 30 kJ/mol of that top, ωB97M-V at 25 °C settles it for all methods. Every method's barrier is along the path that is lowest by ωB97M-V, which needn't be its own lowest. Rates are Eyring's, with no tunnelling or recrossing. The continuum is that of pure water at 25 °C at every temperature, which is a rough stand-in for a hot or concentrated bath, and its own entropy is counted in the energy. Bringing molecules together costs a gas's entropy here, so a barrier from the separate reactants probably grows too fast with temperature, by roughly 15 kJ/mol in 100 K, and these rates give no reliable activation energy."}, "known_errors": "These calculations missed their check against measurements, in every method. On 31 measured rates of molecules in water, ωB97M-V's barriers are 13 kJ/mol (17%) off on average, which is over a hundredfold in rate. It orders 49 of 53 clearly different pairs of molecules' rates rightly, but its differences are about as far off as the measured ones are large. Against 19 etch rates of Si, Ge and their compounds, each taken as one site's barrier, it's 27 kJ/mol (30%) off, and orders only 16 of 21 clear pairs rightly, so it doesn't predict selectivities. Its 22 activation energies are 30 kJ/mol (51%) too low on average. No molecule tested an oxidation, fluoride's attack on Si, or any bond of Si or Ge but Si–O, and nothing tested HfO₂, ZrO₂, a low-k film or any III–V compound but AlN. For Si–Si and Si–H bonds, ωB97M-V's barriers are 4 kJ/mol (5%) off on average against five etch rates of silicon, in baths with no oxidant. H₃O⁺ has to stay beside the bond, and one of its own few waters attacks, so its barrier is probably higher than in a bath. Water's own path also runs in such a bath, so a barrier above water's doesn't mean that this etchant slows the step. In our own tests, three new searches in place of the one, with an earlier and less thorough way of following them up, moved 102 barriers by 4 kJ/mol (6%) on average, 13 of them by over 10, and by at most 26. Converging and vibrating the structures again in a triple-zeta basis on every atom moved 21 smaller cases' barriers by 1.2 kJ/mol (1.4%) on average, and by at most 4. The forces leave out the grid's response. Adding it, on a finer grid, moved 34 structures' free energies by 0.3 kJ/mol on average (0.4% of a typical barrier), and by at most 3.", "separate_reactants": {"about": "The zero of every level is the cluster alone at 1 mol/L, and the etchant together with its waters at 1 mol/L, each in the continuum.", "cluster": {"centre": "Si2", "centre's_charge": 1.08, "centre's_neighbours": [{"atoms": "Si2–Si5", "group": "SiH₃, which leaves", "length_ang": 2.353, "bond_order": 0.93, "charge": 0.33}, {"atoms": "Si2–O1", "group": "OH", "length_ang": 1.664, "bond_order": 0.75, "charge": -0.91, "hydrogen_bonds_accepted": 0, "angle_from_the_leaving_atom": 111}, {"atoms": "Si2–O3", "group": "OH", "length_ang": 1.664, "bond_order": 0.75, "charge": -0.91, "hydrogen_bonds_accepted": 0, "angle_from_the_leaving_atom": 104}, {"atoms": "Si2–Si4", "group": "SiH₃", "length_ang": 2.353, "bond_order": 0.93, "charge": 0.33, "angle_from_the_leaving_atom": 115}], "highest_filled_eV": -9.265, "lowest_empty_eV": 0.773}, "etchant_with_its_waters": {"molecules": "H₃O⁺ + 3 H₂O", "highest_filled_eV": -12.24, "imaginary_modes_counted_as_real_per_cm": ["30i"]}}, "mechanism": "direct: no adduct of the new group was found to lie on the path", "lowest_path_found": [{"point": "the reactants' complex", "molecules": "Si₃H₈O₂ + H₃O⁺ + 3 H₂O", "energy_without_thermal_terms_by_ωB97M-V_kJ_per_mol": -34.2, "centre": "Si2", "centre's_charge": 1.06, "centre's_neighbours": [{"atoms": "Si2–Si5", "group": "SiH₃, which leaves", "length_ang": 2.359, "bond_order": 0.93, "charge": 0.33}, {"atoms": "Si2–O1", "group": "OH", "length_ang": 1.655, "bond_order": 0.78, "charge": -0.88, "hydrogen_bonds_accepted": 1, "angle_from_the_leaving_atom": 111}, {"atoms": "Si2–O3", "group": "OH", "length_ang": 1.686, "bond_order": 0.67, "charge": -0.87, "hydrogen_bonds_accepted": 1, "angle_from_the_leaving_atom": 109}, {"atoms": "Si2–Si4", "group": "SiH₃", "length_ang": 2.353, "bond_order": 0.94, "charge": 0.35, "angle_from_the_leaving_atom": 116}]}, {"point": "saddle 1", "what": "Between the two ends of its descents, Si2–O8 forms, Si2–Si5 breaks, H11 moves from O3 to Si5, H20 moves from O6 to O3 and H25 moves from O8 to O9.", "unstable_mode_per_cm": "99i", "that_mode_mostly_changes": ["Si2–Si5", "Si5–H11"], "free_energy_at_25_C_kJ_per_mol": {"ωB97M-V": 136.0, "PBE0-D3(BJ)": 135.3, "r²SCAN-D4": 132.1, "LC-ωPBE-D3(BJ)": 152.3, "CCSD(T)": 150.5, "ωB97M-V in C-PCM": 155.9}, "energy_without_thermal_terms_by_ωB97M-V_kJ_per_mol": 69.4, "centre": "Si2", "centre's_charge": 1.46, "centre's_neighbours": [{"atoms": "Si2–Si5", "group": "SiH₃, which leaves", "length_ang": 3.294, "bond_order": 0.19, "charge": -0.26}, {"atoms": "Si2–O1", "group": "OH", "length_ang": 1.648, "bond_order": 0.76, "charge": -0.9, "hydrogen_bonds_accepted": 0, "angle_from_the_leaving_atom": 79}, {"atoms": "Si2–O3", "group": "OH", "length_ang": 1.683, "bond_order": 0.66, "charge": -0.84, "hydrogen_bonds_accepted": 1, "angle_from_the_leaving_atom": 78}, {"atoms": "Si2–Si4", "group": "SiH₃", "length_ang": 2.329, "bond_order": 0.92, "charge": 0.33, "angle_from_the_leaving_atom": 76}, {"atoms": "Si2–O8", "group": "OH", "length_ang": 1.692, "bond_order": 0.64, "charge": -0.83, "hydrogen_bonds_accepted": 1, "angle_from_the_leaving_atom": 174}], "other_changing_bonds": [{"atoms": "O3–H20", "length_ang": 1.479, "bond_order": 0.21}, {"atoms": "Si5–H11", "length_ang": 2.668, "bond_order": 0.05}, {"atoms": "O6–H20", "length_ang": 1.044, "bond_order": 0.61}, {"atoms": "O8–H25", "length_ang": 1.463, "bond_order": 0.21}, {"atoms": "O9–H25", "length_ang": 1.048, "bond_order": 0.61}], "other_imaginary_modes_counted_as_real_per_cm": ["39i"]}, {"point": "the products' complex", "molecules": "Si₂H₆O₃ + SiH₄ + H₃O⁺ + 2 H₂O", "energy_without_thermal_terms_by_ωB97M-V_kJ_per_mol": -133.0, "centre": "Si2", "centre's_charge": 1.52, "centre's_neighbours": [{"atoms": "Si2–Si5", "group": "SiH₄, which leaves", "length_ang": 4.326, "bond_order": 0, "charge": 0.57}, {"atoms": "Si2–O1", "group": "OH", "length_ang": 1.668, "bond_order": 0.7, "charge": -0.87, "hydrogen_bonds_accepted": 1}, {"atoms": "Si2–O3", "group": "OH", "length_ang": 1.63, "bond_order": 0.8, "charge": -0.91, "hydrogen_bonds_accepted": 0}, {"atoms": "Si2–Si4", "group": "SiH₃", "length_ang": 2.34, "bond_order": 0.92, "charge": 0.34}, {"atoms": "Si2–O7", "group": "OH", "length_ang": 1.663, "bond_order": 0.71, "charge": -0.88, "hydrogen_bonds_accepted": 1}]}], "barrier": {"that_range_as_percent_of_ωB97M-V's_barrier": 18, "by_ωB97M-V_it_runs": "from the separate reactants to saddle 1", "its_parts_by_ωB97M-V_kJ_per_mol": {"energy_in_a_vacuum": 223.4, "the_continuum": -154.0, "zero_point_energy": 8.4, "thermal_enthalpy": -5.8, "minus_T_times_entropy": 63.9}, "the_same_rise_by_the_structures'_B3LYP-D4_kJ_per_mol": 148.5}, "rates": [{"celsius": 25, "barrier_by_ωB97M-V_kJ_per_mol": 136.0, "log10_of_the_rate_per_second_with_1_mol_per_L_of_etchant": {"ωB97M-V": -11.0, "PBE0-D3(BJ)": -10.9, "r²SCAN-D4": -10.4, "LC-ωPBE-D3(BJ)": -13.9, "CCSD(T)": -13.6, "ωB97M-V in C-PCM": -14.5}, "log10_of_the_dilute_rate_constant_from_the_separate_reactants_by_ωB97M-V_L_per_mol_s": -11.0}, {"celsius": 80, "barrier_by_ωB97M-V_kJ_per_mol": 147.7, "log10_of_the_rate_per_second_with_1_mol_per_L_of_etchant": {"ωB97M-V": -9.0, "PBE0-D3(BJ)": -8.9, "r²SCAN-D4": -8.4, "LC-ωPBE-D3(BJ)": -11.4, "CCSD(T)": -11.1, "ωB97M-V in C-PCM": -11.9}}, {"celsius": 160, "barrier_by_ωB97M-V_kJ_per_mol": 164.7, "log10_of_the_rate_per_second_with_1_mol_per_L_of_etchant": {"ωB97M-V": -6.9, "PBE0-D3(BJ)": -6.8, "r²SCAN-D4": -6.4, "LC-ωPBE-D3(BJ)": -8.9, "CCSD(T)": -8.7, "ωB97M-V in C-PCM": -9.3}}], "another_path": {"mechanism": "associative: the centre takes a new group, and the bond breaks afterwards", "points": ["the reactants' complex", {"point": "saddle 2", "what": "Between the two ends of its descents, Si2–O8 forms, H20 moves from O6 to O3, H22 moves from O8 to O6 and H25 moves from O8 to O9.", "unstable_mode_per_cm": "497i", "that_mode_mostly_changes": ["O8–H25", "O9–H25"], "free_energy_at_25_C_kJ_per_mol": {"ωB97M-V": 115.8, "PBE0-D3(BJ)": 110.0, "r²SCAN-D4": 105.3, "LC-ωPBE-D3(BJ)": 119.2, "CCSD(T)": 123.1, "ωB97M-V in C-PCM": 121.3}, "energy_without_thermal_terms_by_ωB97M-V_kJ_per_mol": 50.4, "note": "By ωB97M-V, with the thermal terms, it lies under a neighbouring minimum, and so is no barrier from that side.", "centre": "Si2", "centre's_charge": 1.14, "centre's_neighbours": [{"atoms": "Si2–Si5", "group": "SiH₃, which leaves", "length_ang": 2.469, "bond_order": 0.81, "charge": 0.2}, {"atoms": "Si2–O1", "group": "OH", "length_ang": 1.689, "bond_order": 0.71, "charge": -0.86, "hydrogen_bonds_accepted": 1, "angle_from_the_leaving_atom": 95}, {"atoms": "Si2–O3", "group": "OH₂", "length_ang": 1.825, "bond_order": 0.49, "charge": -0.68, "hydrogen_bonds_accepted": 0, "angle_from_the_leaving_atom": 88}, {"atoms": "Si2–Si4", "group": "SiH₃", "length_ang": 2.368, "bond_order": 0.9, "charge": 0.3, "angle_from_the_leaving_atom": 93}, {"atoms": "Si2–O8", "group": "OH", "length_ang": 1.827, "bond_order": 0.46, "charge": -0.78, "hydrogen_bonds_accepted": 1, "angle_from_the_leaving_atom": 172}], "other_changing_bonds": [{"atoms": "O3–H20", "length_ang": 1.034, "bond_order": 0.63}, {"atoms": "O6–H20", "length_ang": 1.525, "bond_order": 0.19}, {"atoms": "O8–H25", "length_ang": 1.23, "bond_order": 0.4}, {"atoms": "O9–H25", "length_ang": 1.188, "bond_order": 0.44}], "other_imaginary_modes_counted_as_real_per_cm": ["15i"]}, {"point": "intermediate 1", "what": "an adduct", "molecules": "Si₃H₁₀O₃ + H₃O⁺ + 2 H₂O", "free_energy_at_25_C_kJ_per_mol": {"ωB97M-V": 121.6, "PBE0-D3(BJ)": 117.0, "r²SCAN-D4": 111.8, "LC-ωPBE-D3(BJ)": 127.4, "CCSD(T)": 128.6, "ωB97M-V in C-PCM": 129.8}, "energy_without_thermal_terms_by_ωB97M-V_kJ_per_mol": 48.3, "centre": "Si2", "centre's_charge": 1.16, "centre's_neighbours": [{"atoms": "Si2–Si5", "group": "SiH₃, which leaves", "length_ang": 2.46, "bond_order": 0.82, "charge": 0.2}, {"atoms": "Si2–O1", "group": "OH", "length_ang": 1.696, "bond_order": 0.69, "charge": -0.87, "hydrogen_bonds_accepted": 1, "angle_from_the_leaving_atom": 97}, {"atoms": "Si2–O3", "group": "OH₂", "length_ang": 1.859, "bond_order": 0.46, "charge": -0.67, "hydrogen_bonds_accepted": 0, "angle_from_the_leaving_atom": 87}, {"atoms": "Si2–Si4", "group": "SiH₃", "length_ang": 2.384, "bond_order": 0.88, "charge": 0.28, "angle_from_the_leaving_atom": 91}, {"atoms": "Si2–O8", "group": "OH", "length_ang": 1.775, "bond_order": 0.53, "charge": -0.84, "hydrogen_bonds_accepted": 1, "angle_from_the_leaving_atom": 167}]}, {"point": "saddle 3", "what": "Between the two ends of its descents, H23 moves from O8 to O9.", "unstable_mode_per_cm": "495i", "that_mode_mostly_changes": ["O9–H23", "O8–H23"], "free_energy_at_25_C_kJ_per_mol": {"ωB97M-V": 126.2, "PBE0-D3(BJ)": 116.1, "r²SCAN-D4": 107.6, "LC-ωPBE-D3(BJ)": 129.4, "CCSD(T)": 136.0, "ωB97M-V in C-PCM": 135.7}, "energy_without_thermal_terms_by_ωB97M-V_kJ_per_mol": 58.1, "note": "By ωB97M-V, with the thermal terms, it lies under a neighbouring minimum, and so is no barrier from that side.", "centre": "Si2", "centre's_charge": 1.19, "centre's_neighbours": [{"atoms": "Si2–Si5", "group": "SiH₃, which leaves", "length_ang": 2.492, "bond_order": 0.78, "charge": 0.15}, {"atoms": "Si2–O1", "group": "OH", "length_ang": 1.726, "bond_order": 0.63, "charge": -0.83, "hydrogen_bonds_accepted": 1, "angle_from_the_leaving_atom": 93}, {"atoms": "Si2–O3", "group": "OH", "length_ang": 1.768, "bond_order": 0.53, "charge": -0.88, "hydrogen_bonds_accepted": 1, "angle_from_the_leaving_atom": 174}, {"atoms": "Si2–Si4", "group": "SiH₃", "length_ang": 2.38, "bond_order": 0.88, "charge": 0.27, "angle_from_the_leaving_atom": 90}, {"atoms": "Si2–O8", "group": "OH₂", "length_ang": 1.77, "bond_order": 0.56, "charge": -0.75, "hydrogen_bonds_accepted": 0, "angle_from_the_leaving_atom": 89}], "other_changing_bonds": [{"atoms": "O8–H23", "length_ang": 1.204, "bond_order": 0.41}, {"atoms": "O9–H23", "length_ang": 1.212, "bond_order": 0.41}]}, {"point": "intermediate 2", "what": "an adduct", "molecules": "Si₃H₉O₃⁻ + 2 H₃O⁺ + H₂O", "free_energy_at_25_C_kJ_per_mol": {"ωB97M-V": 133.0, "PBE0-D3(BJ)": 123.2, "r²SCAN-D4": 115.2, "LC-ωPBE-D3(BJ)": 137.5, "CCSD(T)": 142.6, "ωB97M-V in C-PCM": 146.0}, "energy_without_thermal_terms_by_ωB97M-V_kJ_per_mol": 56.8, "centre": "Si2", "centre's_charge": 1.21, "centre's_neighbours": [{"atoms": "Si2–Si5", "group": "SiH₃, which leaves", "length_ang": 2.51, "bond_order": 0.76, "charge": 0.13}, {"atoms": "Si2–O1", "group": "OH", "length_ang": 1.733, "bond_order": 0.62, "charge": -0.81, "hydrogen_bonds_accepted": 1, "angle_from_the_leaving_atom": 91}, {"atoms": "Si2–O3", "group": "OH", "length_ang": 1.78, "bond_order": 0.52, "charge": -0.88, "hydrogen_bonds_accepted": 1, "angle_from_the_leaving_atom": 177}, {"atoms": "Si2–Si4", "group": "SiH₃", "length_ang": 2.378, "bond_order": 0.88, "charge": 0.27, "angle_from_the_leaving_atom": 89}, {"atoms": "Si2–O8", "group": "OH", "length_ang": 1.734, "bond_order": 0.62, "charge": -0.82, "hydrogen_bonds_accepted": 1, "angle_from_the_leaving_atom": 92}]}, {"point": "saddle 4", "what": "Between the two ends of its descents, Si2–Si5 breaks, H10 moves from O1 to Si5 and H19 moves from O7 to O1.", "unstable_mode_per_cm": "57i", "that_mode_mostly_changes": ["Si2–Si5"], "free_energy_at_25_C_kJ_per_mol": {"ωB97M-V": 146.2, "PBE0-D3(BJ)": 144.0, "r²SCAN-D4": 140.6, "LC-ωPBE-D3(BJ)": 163.9, "CCSD(T)": 161.0, "ωB97M-V in C-PCM": 168.5}, "energy_without_thermal_terms_by_ωB97M-V_kJ_per_mol": 68.3, "centre": "Si2", "centre's_charge": 1.43, "centre's_neighbours": [{"atoms": "Si2–Si5", "group": "SiH₃, which leaves", "length_ang": 3.239, "bond_order": 0.22, "charge": -0.24}, {"atoms": "Si2–O1", "group": "OH", "length_ang": 1.684, "bond_order": 0.67, "charge": -0.84, "hydrogen_bonds_accepted": 1, "angle_from_the_leaving_atom": 81}, {"atoms": "Si2–O3", "group": "OH", "length_ang": 1.682, "bond_order": 0.68, "charge": -0.88, "hydrogen_bonds_accepted": 1, "angle_from_the_leaving_atom": 173}, {"atoms": "Si2–Si4", "group": "SiH₃", "length_ang": 2.326, "bond_order": 0.93, "charge": 0.34, "angle_from_the_leaving_atom": 76}, {"atoms": "Si2–O8", "group": "OH", "length_ang": 1.679, "bond_order": 0.68, "charge": -0.83, "hydrogen_bonds_accepted": 1, "angle_from_the_leaving_atom": 77}], "other_changing_bonds": [{"atoms": "O1–H19", "length_ang": 1.512, "bond_order": 0.19}, {"atoms": "Si5–H10", "length_ang": 2.754, "bond_order": 0}, {"atoms": "O7–H19", "length_ang": 1.038, "bond_order": 0.63}]}, "the products' complex"], "barrier_at_25_C_kJ_per_mol": {"ωB97M-V": 146.2, "PBE0-D3(BJ)": 144.0, "r²SCAN-D4": 140.6, "LC-ωPBE-D3(BJ)": 163.9, "CCSD(T)": 161.0, "ωB97M-V in C-PCM": 168.5}}, "net_reaction": {"about": "That bond's reaction with the neutral reagent, between separate molecules in the continuum with no explicit water, each at 1 mol/L but for water, which is pure. Against eight measured equilibria, ωB97M-V's net reactions are 28 kJ/mol (109%) too favourable for the four in which HF replaces a borate's OH, and 6 (47%) off on average for the rest.", "smiles": "O + O[Si](O)([SiH3])[SiH3] >> O[Si](O)(O)[SiH3] + [SiH4]", "free_energy_at_25_C_kJ_per_mol": {"ωB97M-V": -127.6, "PBE0-D3(BJ)": -106.6, "r²SCAN-D4": -122.2, "LC-ωPBE-D3(BJ)": -113.1, "CCSD(T)": -122.5, "ωB97M-V in C-PCM": -131.7}, "energy_without_thermal_terms_by_ωB97M-V_kJ_per_mol": -112.7}, "other_saddles_or_held_points": {"about": "These are the structures' own B3LYP-D4 energies, with no thermal terms, above the reactants' complex. None is on the paths above.", "list": [{"between": ["the reactants' complex", "an adduct"], "is_a_saddle": true, "energy_kJ_per_mol": 56.8, "changing_bonds_ang": ["O–H 1.14", "Si–O 2.40", "O–H 1.31"]}, {"between": ["an adduct", "a side reaction's product"], "is_a_saddle": true, "energy_kJ_per_mol": 58.9, "changing_bonds_ang": ["O–Si 2.31", "O–H 1.09", "O–H 1.38"]}, {"between": ["the products' complex", "intermediate 1"], "is_a_saddle": true, "energy_kJ_per_mol": 129.3, "changing_bonds_ang": ["O–H 1.48", "Si–Si 3.19", "O–H 1.05", "O–H 1.47", "O–H 1.05"]}]}, "starts_in_the_search": 8315, "series": ["Si–SiH₃, with OH or SiH₃ on the centre, in which what changes is the number of SiH₃ groups on the centre", "Si(SiH₃)–SiH₃, with H or OH on the centre, in which what changes is the number of OH groups on the centre", "Si(SiH₃)–SiH₃, with OH or F on the centre, in which what changes is the number of F groups on the centre", "M(OH)₂ with two M′H₃ groups, one of which leaves, in which what changes is the elements M and M′", "Si(SiH₃)(OH)₂–SiH₃ with each etchant"], "structures_ang": {"the separate cluster": ["O -1.272 -1.494 0.429", "Si -0.250 -0.180 0.429", "O -0.117 0.490 1.946", "Si -1.259 1.321 -1.077", "Si 1.951 -0.820 -0.104", "H -1.014 -2.288 0.924", "H -0.899 0.903 2.347", "H -2.605 1.724 -0.587", "H -0.422 2.542 -1.217", "H -1.409 0.693 -2.417", "H 2.867 0.349 -0.034", "H 1.998 -1.378 -1.482", "H 2.433 -1.861 0.844"], "the reactants' complex": ["O 1.061 0.341 0.137", "Si 0.551 -0.535 -1.171", "O -1.123 -0.336 -1.181", "Si 1.487 0.504 -3.063", "Si 1.047 -2.824 -0.895", "O 0.483 -0.711 2.560", "O -0.071 2.841 0.545", "O -2.137 0.147 2.626", "O -2.205 1.429 0.439", "H 0.902 -0.038 1.043", "H -1.664 -0.778 -1.855", "H 0.920 -0.091 -4.302", "H 1.177 1.959 -3.041", "H 2.963 0.323 -3.077", "H 2.516 -3.043 -0.960", "H 0.548 -3.292 0.427", "H 0.396 -3.625 -1.965", "H 0.564 -1.680 2.559", "H -1.204 -0.171 2.698", "H 1.052 -0.410 3.288", "H 0.509 2.065 0.358", "H -1.426 2.100 0.485", "H -2.290 0.694 3.412", "H -2.219 0.937 1.356", "H -1.898 0.742 -0.230", "H 0.063 3.452 -0.196"], "saddle 1": ["O -0.722 -1.080 -0.786", "Si -0.865 0.493 -0.316", "O 0.597 1.238 0.058", "Si -2.389 1.848 -1.440", "Si 0.464 0.873 -3.306", "O 2.171 0.487 1.881", "O 1.736 -2.056 2.155", "O -1.432 0.177 1.247", "O -0.815 -1.855 2.585", "H -0.415 -1.217 -1.697", "H 1.043 1.498 -0.777", "H -3.638 2.045 -0.641", "H -2.774 1.215 -2.725", "H -1.792 3.183 -1.688", "H -0.202 1.594 -4.465", "H 0.156 -0.560 -3.741", "H 1.902 0.927 -3.806", "H 2.067 -0.522 1.983", "H 1.949 -2.566 1.353", "H 1.537 0.809 1.116", "H 2.237 -2.476 2.876", "H 3.092 0.675 1.619", "H -1.302 -2.629 2.247", "H -1.685 0.924 1.813", "H -1.098 -1.013 2.028", "H 0.179 -2.011 2.426"], "the products' complex": ["O -0.808 -1.477 -1.558", "Si -1.361 -0.269 -0.549", "O -0.488 1.057 -0.917", "Si -3.636 0.219 -0.788", "Si 0.795 2.412 2.074", "O 1.496 -2.064 1.283", "O -1.010 -0.867 0.963", "O 2.241 0.784 -1.364", "O 1.835 -1.781 -1.198", "H -1.259 -2.337 -1.543", "H 0.484 1.009 -1.076", "H -3.905 0.752 -2.148", "H -4.035 1.229 0.225", "H -4.431 -1.019 -0.581", "H 0.615 3.474 1.055", "H 1.365 3.010 3.308", "H -0.516 1.797 2.393", "H 1.723 1.375 1.561", "H 1.788 -1.963 -0.166", "H 1.434 -2.985 1.583", "H 2.781 1.166 -0.652", "H -1.290 -0.366 1.746", "H 0.875 -1.788 -1.487", "H 2.601 1.145 -2.191", "H 2.124 -0.813 -1.301", "H 0.580 -1.703 1.328"], "saddle 2": ["O -0.803 -1.358 -0.869", "Si -0.592 0.309 -0.701", "O 0.990 0.862 0.022", "Si -2.309 1.888 -1.110", "Si 0.411 0.622 -2.935", "O 1.914 0.589 2.390", "O 0.249 -3.303 0.845", "O -1.106 0.075 1.037", "O 0.021 -1.381 2.602", "H -0.577 -1.708 -1.744", "H 1.741 1.092 -0.554", "H -3.235 2.189 0.019", "H -3.116 1.369 -2.249", "H -1.690 3.168 -1.554", "H -0.390 1.537 -3.801", "H 0.546 -0.657 -3.699", "H 1.787 1.214 -2.881", "H 2.880 0.481 2.361", "H -0.106 -2.692 0.159", "H 1.316 0.779 1.000", "H 1.142 -3.534 0.545", "H 1.753 1.341 2.986", "H 0.230 -2.196 2.046", "H -1.356 0.881 1.515", "H -0.564 -0.678 1.845", "H 0.863 -0.886 2.724"], "intermediate 1": ["O -0.148 -1.265 -1.264", "Si -0.443 0.334 -0.782", "O 0.808 0.967 0.437", "Si -2.399 1.451 -1.566", "Si 0.925 1.407 -2.524", "O 1.160 0.544 2.984", "O 1.101 -2.966 0.534", "O -1.246 -0.191 0.711", "O -0.144 -1.702 2.361", "H 0.314 -1.375 -2.109", "H 1.677 1.263 0.119", "H -2.407 1.462 -3.056", "H -2.347 2.874 -1.123", "H -3.701 0.889 -1.101", "H 0.447 2.788 -2.830", "H 0.813 0.640 -3.802", "H 2.391 1.536 -2.241", "H 0.865 0.816 1.444", "H 0.833 -3.890 0.407", "H 0.690 1.136 3.596", "H 0.669 -2.457 -0.195", "H 2.102 0.628 3.208", "H 0.418 -2.297 1.734", "H -2.170 -0.457 0.583", "H -0.678 -1.088 1.682", "H 0.469 -1.050 2.794"], "saddle 3": ["O -0.411 -1.577 -0.164", "Si -0.532 0.067 -0.677", "O -0.651 0.605 1.003", "Si -2.658 0.973 -1.248", "Si -0.154 -0.521 -3.069", "O 1.156 0.024 2.772", "O 0.878 -2.318 1.870", "O 0.984 0.980 -0.686", "O 2.394 1.719 1.129", "H -0.329 -2.244 -0.862", "H -1.523 0.442 1.390", "H -2.448 2.302 -1.892", "H -3.617 1.180 -0.122", "H -3.335 0.113 -2.262", "H 1.271 -0.625 -3.532", "H -0.788 0.462 -4.003", "H -0.775 -1.840 -3.415", "H 0.915 0.217 3.693", "H 0.308 -2.049 1.031", "H 0.379 0.310 2.188", "H 1.061 -1.425 2.371", "H 0.329 -2.882 2.445", "H 1.654 1.383 0.230", "H 1.551 0.889 -1.469", "H 2.115 1.166 1.910", "H 2.225 2.647 1.366"], "intermediate 2": ["O 0.562 -1.271 -0.724", "Si 0.562 0.445 -0.487", "O 0.539 0.080 1.254", "Si 2.550 1.737 -0.303", "Si 0.596 0.828 -2.968", "O -1.346 -1.301 2.324", "O -2.820 0.443 1.175", "O -0.989 1.207 -0.340", "O -0.447 -3.050 0.691", "H 0.491 -1.562 -1.645", "H 0.712 0.858 1.804", "H 3.696 0.906 -0.778", "H 2.911 2.233 1.060", "H 2.491 2.925 -1.204", "H 1.986 0.918 -3.521", "H -0.046 2.129 -3.351", "H -0.082 -0.197 -3.835", "H -0.545 -0.739 2.033", "H -2.373 -0.287 1.743", "H -1.308 -1.399 3.289", "H -3.105 1.158 1.772", "H -2.052 0.815 0.542", "H 0.035 -2.312 0.090", "H -1.368 1.580 -1.151", "H -0.882 -2.516 1.447", "H 0.234 -3.627 1.083"], "saddle 4": ["O -1.048 -1.094 -0.268", "Si -0.735 0.531 0.043", "O -0.515 0.465 1.709", "Si -2.419 2.049 -0.477", "Si -0.741 0.612 -3.194", "O 1.390 -1.261 2.499", "O 0.201 -2.942 0.960", "O 0.843 0.959 -0.333", "O 2.886 0.103 0.932", "H -1.207 -1.250 -1.219", "H -1.311 0.461 2.262", "H -1.878 3.108 -1.363", "H -2.956 2.718 0.749", "H -3.542 1.343 -1.140", "H 0.650 1.246 -3.291", "H -1.486 1.591 -4.081", "H -0.524 -0.505 -4.204", "H 1.572 -1.425 3.439", "H -0.327 -2.236 0.413", "H 0.650 -0.597 2.441", "H 0.811 -3.404 0.354", "H 0.760 -2.407 1.633", "H 2.441 -0.481 1.650", "H 1.016 1.079 -1.286", "H 3.365 0.827 1.379", "H 2.102 0.512 0.395"]}, "run_times": ["search by a learned potential (OrbMol-v2) plus a model of solvation (26 atoms): 879 s on 32 vCPUs (AMD EPYC).", "convergence of saddles, with the descents to their ends, by B3LYP-D4 in C-PCM water, in PySCF, 9 runs (26 atoms): 75 to 863 s each on 8 vCPUs (AMD EPYC, Intel Xeon).", "relaxation of the lowest candidates by B3LYP-D4 in C-PCM water, in PySCF, 4 runs (26 atoms): 412 to 499 s each on 8 vCPUs (AMD EPYC, Intel Xeon).", "vibrations by B3LYP-D4 in C-PCM water, in PySCF, 8 runs (26 atoms): 497 to 1,076 s each on 16 vCPUs (AMD EPYC, Intel Xeon).", "search by a learned potential (OrbMol-v2) plus a model of solvation, 3 runs (11 to 13 atoms): 25 to 310 s each on 16 vCPUs (AMD EPYC).", "relaxation of the lowest candidates by B3LYP-D4 in C-PCM water, in PySCF, 5 runs (3 to 13 atoms): 15 to 107 s each on 4 vCPUs (AMD EPYC).", "vibrations by B3LYP-D4 in C-PCM water, in PySCF, 5 runs (3 to 13 atoms): 7 to 368 s each on 4 vCPUs (AMD EPYC, Intel Xeon).", "search by a learned potential (OrbMol-v2) plus a model of solvation, 2 runs (3 to 5 atoms): 10 to 16 s each on 4 vCPUs (AMD EPYC).", "def2-TZVPD single points in PySCF, in four functionals in SMD water, and in ωB97M-V also in C-PCM and a vacuum, 13 runs (3 to 26 atoms): 18 to 1,021 s each on 4 vCPUs (AMD EPYC, Intel Xeon)."]}